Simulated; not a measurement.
{"material": "amorphous SiO₂/largely crystalline HfO₂ with an oxide layer of Dy, at 3.6×10¹⁴ cations/cm²", "family": "thinner and thicker dipole layers between amorphous silica and largely crystalline hafnia", "design": {"dopant": "Dy", "codopant": null, "share": 50, "cations": 4}, "added_cations_1e14_per_cm2": {"Dy": 3.63}, "method": "Learned potentials made this structure. NEP89 quenched the two films, and PET-MAD relaxed them, and then, with every mass set to 25 u, melted the middle of the stack at 5000 K, held it at 3200 K for 4.5 ps, cooled it to 1400 K in 9 ps and then to 100 K, and relaxed it. r²SCAN in our DFT code at 500 eV (PAW, Γ point, dipole correction) then relaxed it for up to 12 steps, towards 0.12 eV/Å. Atoms tagged 0 stayed where the potentials put them, and those tagged 2 moved as one body. The undoped stacks' and crystalline oxides' values were calculated beforehand in our DFT code, with the same PAW files. A threshold shift is the vacuum step of a blank, which is the same stack with a layer of HfO₂, less this stack's. The learned potential is poor for open 4f shells, so it melted Y in place of Dy, and only the DFT relaxation tells the two apart. There Dy is trivalent, with its 4f electrons held in the core, so their levels are left out of the gap. The blank's layer has as many cations as this one. What HSE06 adds to the blank is taken from a blank with eight. No cell was tested for whether bonds still join the silica to the hafnia.", "check_against_measurements": "At this dose the method failed its check. With La, Al and Y, mean shifts from the blank were 0.165 V off, where predicting no shift gives 0.166, though the three came out in the measured order. From the stack with no layer, which wasn't the check's zero, they were 0.05 V off. The measured values were interpolated or scaled from other doses, and the other elements and quantities are unchecked at this one. Measured with Dy alone, in other stacks: about −0.25 V from a 1 nm cap, of which an unknown share reached the interface (Van Elshocht et al., Journal of Vacuum Science and Technology B 27, 209, 2009).", "limits": "There is no silicon channel, gate metal or fixed charge, and the layer was put at the interface by hand. The potentials have no explicit long-range electrostatics. PET-MAD's energies favour large dipoles more than r²SCAN's do, so it probably exaggerates differences between layers. The slab's free faces can set its gap. The melt's height is fixed by an assumed volume for each oxide, which the added thickness mostly repeats.", "note": "This is one small glass. Its step scatters from glass to glass by 0.6 to 1.2 V, depending on the layer, so only the mean of many is a prediction. A state's shares are as our DFT code divides it among the atoms, and another division would give other shares.", "caution": "Some of these results are doubtful; see the notes after them.", "zero_of_the_shifts": "The blank only adds HfO₂ to HfO₂, which should shift nothing, yet its vacuum step lies 0.21 ± 0.05 V from that of the stack with no layer, for an unknown cause. So the zero of these shifts is unsure by about that much, and those from the blank were mostly more negative than the measured ones. This layer's mean shift is negative from the blank and positive from the stack with no layer, so the calculation doesn't show which way it moves a threshold.", "threshold_shift_of_all_cells_V": {"mean": -0.096, "standard_error": 0.072, "cells": 127, "mean_from_the_stack_with_no_layer": 0.116}, "r2SCAN": {"vacuum_step_hafnia_less_silica_eV": -0.735, "slab_gap_eV": 4.187, "highest_filled_state_shares": {"Si": 0.01, "O": 0.94, "Hf": 0.04, "Dy": 0.01}, "lowest_empty_state_shares": {"Si": 0.08, "O": 0.59, "Hf": 0.05, "Dy": 0.28}, "threshold_shift_V": -1.204, "largest_force_left_eV_per_angstrom": 0.112, "dopants": {"Dy": {"effective_coordination_number": 4.96, "oxygen_bond_angstrom": 2.251, "share_of_its_oxygens_on_Si": 0.88, "share_of_its_oxygens_on_Hf": 0.25}}, "Si_O_Si_bridges": 42, "oxygens_on_one_Si": 12, "O_O_bonds": 0}, "structure_from_the_learned_potentials": {"cell_angstrom": [10.5, 10.5, 28.0], "elements": "Si O O Si O O O O O O O O O O Si O O O O Si O Si O Si O O O Si O O Si O Si Si O O O O O Si O O Si Si Si Si Si O O O O O O Si Si O O O Si Si Si Si O O O O O O Si Si O O O O O Hf O O Hf Hf O O O Hf Hf O Hf O Hf O O Hf O O O O O O O O O O Hf Hf O Hf O Hf Hf Hf O O Hf O O O O O O O O Hf O O O O O O Hf O O Hf O Hf Hf O Hf O Hf Hf Hf O O O O Dy Dy Dy O O O O Dy O", "tags": "0110000011001011011111110101001001100110111010111110011011000011000001101222211212122212221112222212212111211111211122111211212112221111222121221111111111", "positions_angstrom": [[5.218, 5.362, 8.146], [9.946, 7.585, 11.933], [8.462, 3.747, 9.556], [4.324, 3.213, 6.257], [1.137, 1.319, 6.073], [6.629, 0.207, 6.275], [0.399, 10.289, 8.227], [4.559, 6.758, 7.587], [10.272, 5.568, 10.208], [2.391, 6.391, 14.032], [2.836, 3.386, 5.615], [2.194, 7.564, 6.803], [0.95, 8.066, 9.922], [7.838, 1.337, 8.392], [1.546, 2.103, 9.304], [8.346, 1.494, 10.901], [4.456, 1.588, 6.386], [10.403, 1.94, 9.397], [6.005, 8.671, 12.044], [10.159, 2.294, 14.004], [5.385, 5.269, 9.811], [3.865, 10.301, 9.379], [2.59, 0.832, 9.289], [8.012, 0.828, 12.305], [0.028, 6.51, 5.654], [3.22, 2.258, 15.304], [10.154, 7.907, 7.808], [0.536, 6.81, 10.869], [5.563, 3.87, 5.381], [4.366, 4.037, 7.679], [1.992, 7.454, 15.172], [4.326, 9.26, 6.434], [7.028, 4.199, 6.082], [8.974, 5.283, 9.211], [8.671, 9.836, 12.532], [3.38, 8.829, 8.799], [7.637, 2.713, 6.291], [4.406, 10.434, 13.572], [2.791, 1.625, 12.662], [1.472, 2.885, 6.351], [4.375, 5.929, 12.165], [4.374, 10.304, 10.898], [5.234, 10.042, 12.259], [0.607, 7.782, 6.484], [2.857, 5.716, 12.661], [0.201, 0.11, 6.605], [10.07, 9.275, 11.857], [6.994, 5.716, 12.066], [1.659, 4.19, 16.968], [6.414, 0.755, 12.473], [1.958, 3.043, 10.549], [1.792, 2.91, 7.943], [9.182, 0.542, 6.294], [5.583, 5.064, 11.461], [8.789, 2.144, 9.495], [9.522, 5.233, 7.704], [8.61, 1.866, 13.422], [2.673, 4.127, 12.84], [10.381, 8.952, 9.04], [7.81, 1.194, 6.791], [5.103, 0.162, 6.827], [3.623, 8.076, 7.373], [7.987, 6.504, 9.508], [9.767, 3.639, 14.821], [5.194, 0.178, 8.435], [0.514, 9.245, 5.77], [6.644, 5.122, 7.378], [0.252, 3.848, 5.878], [9.777, 5.136, 6.117], [1.932, 2.852, 12.151], [1.868, 6.297, 11.536], [8.309, 4.967, 5.395], [0.166, 1.813, 18.184], [5.225, 8.429, 20.795], [5.226, 5.71, 20.61], [1.728, 6.964, 22.192], [1.727, 5.71, 20.61], [5.713, 3.598, 12.162], [8.713, 6.002, 18.47], [5.223, 1.709, 22.183], [5.299, 2.048, 16.954], [3.473, 0.416, 22.548], [3.514, 9.804, 18.947], [6.974, 9.546, 21.08], [10.475, 4.301, 21.098], [1.722, 3.184, 20.801], [3.618, 8.517, 17.26], [6.972, 2.856, 22.618], [8.722, 1.709, 22.186], [8.725, 3.187, 20.805], [5.31, 7.339, 16.956], [3.558, 3.236, 16.999], [6.981, 9.842, 18.964], [6.974, 8.11, 22.614], [1.718, 0.46, 20.597], [8.729, 5.715, 20.616], [8.722, 0.462, 20.597], [1.727, 8.431, 20.794], [8.59, 4.712, 16.935], [10.473, 2.855, 22.619], [5.223, 0.458, 20.596], [6.483, 3.334, 14.965], [3.475, 4.299, 21.09], [1.674, 0.507, 18.539], [0.115, 7.068, 18.36], [5.193, 5.928, 18.495], [3.476, 8.112, 22.613], [1.793, 5.757, 18.415], [6.879, 3.306, 17.19], [10.194, 3.457, 16.984], [8.571, 7.402, 16.912], [0.408, 1.197, 14.847], [5.226, 6.962, 22.193], [3.456, 7.084, 18.754], [3.455, 4.531, 18.934], [6.974, 1.849, 18.751], [6.972, 0.414, 22.553], [3.478, 5.667, 22.565], [6.966, 7.108, 18.857], [0.895, 9.877, 12.397], [8.584, 2.166, 16.885], [3.476, 9.547, 21.076], [6.948, 4.57, 18.907], [10.398, 4.566, 18.857], [6.976, 5.667, 22.57], [2.275, 6.83, 16.65], [8.726, 8.433, 20.802], [10.382, 9.823, 18.934], [8.718, 0.778, 18.417], [5.225, 3.183, 20.799], [10.483, 5.668, 22.573], [1.722, 1.709, 22.185], [3.251, 1.775, 18.365], [5.221, 0.721, 18.464], [6.938, 8.532, 17.421], [8.639, 9.883, 16.951], [10.477, 9.549, 21.078], [10.47, 0.414, 22.554], [8.728, 6.966, 22.199], [10.276, 8.612, 17.071], [6.975, 4.301, 21.095], [5.126, 4.586, 16.975], [3.473, 2.856, 22.614], [10.48, 8.112, 22.612], [9.397, 9.402, 10.255], [7.703, 4.043, 13.558], [4.754, 2.222, 13.802], [2.189, 0.08, 14.179], [0.372, 2.759, 12.607], [1.689, 9.669, 17.066], [5.264, 9.82, 17.013], [3.081, 8.664, 15.149], [7.636, 7.621, 11.27], [0.489, 8.059, 15.205]]}, "structure_after_r2SCAN": {"cell_angstrom": [10.5, 10.5, 28.0], "elements": "Si O O Si O O O O O O O O O O Si O O O O Si O Si O Si O O O Si O O Si O Si Si O O O O O Si O O Si Si Si Si Si O O O O O O Si Si O O O Si Si Si Si O O O O O O Si Si O O O O O Hf O O Hf Hf O O O Hf Hf O Hf O Hf O O Hf O O O O O O O O O O Hf Hf O Hf O Hf Hf Hf O O Hf O O O O O O O O Hf O O O O O O Hf O O Hf O Hf Hf O Hf O Hf Hf Hf O O O O Dy Dy Dy O O O O Dy O", "tags": "0110000011001011011111110101001001100110111010111110011011000011000001101222211212122212221112222212212111211111211122111211212112221111222121221111111111", "positions_angstrom": [[5.218, 5.362, 8.146], [9.89, 7.576, 11.889], [8.418, 3.738, 9.536], [4.324, 3.213, 6.257], [1.137, 1.319, 6.073], [6.629, 0.207, 6.275], [0.399, 10.289, 8.227], [4.559, 6.758, 7.587], [10.192, 5.578, 10.179], [1.984, 6.216, 13.863], [2.836, 3.386, 5.615], [2.194, 7.564, 6.803], [0.938, 8.08, 9.926], [7.838, 1.337, 8.392], [1.505, 2.091, 9.281], [8.264, 1.44, 10.854], [4.456, 1.588, 6.386], [10.364, 1.922, 9.375], [5.883, 8.579, 12.08], [9.935, 2.315, 13.878], [5.326, 5.289, 9.808], [3.844, 10.306, 9.364], [2.577, 0.844, 9.274], [7.842, 0.804, 12.243], [0.028, 6.51, 5.654], [2.787, 2.13, 15.002], [10.154, 7.907, 7.808], [0.484, 6.803, 10.827], [5.563, 3.87, 5.381], [4.366, 4.037, 7.679], [1.412, 7.315, 14.893], [4.326, 9.26, 6.434], [7.028, 4.199, 6.082], [8.91, 5.277, 9.19], [8.502, 9.802, 12.469], [3.38, 8.829, 8.799], [7.637, 2.713, 6.291], [4.228, 10.362, 13.543], [2.607, 1.493, 12.444], [1.472, 2.885, 6.351], [4.261, 5.876, 12.191], [4.314, 10.246, 10.88], [5.104, 9.95, 12.266], [0.607, 7.782, 6.484], [2.717, 5.613, 12.574], [0.201, 0.11, 6.605], [9.925, 9.27, 11.817], [6.872, 5.697, 12.092], [1.087, 4.02, 16.719], [6.252, 0.697, 12.418], [1.86, 3.091, 10.488], [1.792, 2.91, 7.943], [9.182, 0.542, 6.294], [5.476, 5.041, 11.454], [8.757, 2.142, 9.495], [9.522, 5.233, 7.704], [8.395, 1.895, 13.323], [2.627, 4.008, 12.774], [10.381, 8.952, 9.04], [7.81, 1.194, 6.791], [5.103, 0.162, 6.827], [3.623, 8.076, 7.373], [7.896, 6.474, 9.495], [9.485, 3.666, 14.655], [5.194, 0.178, 8.435], [0.514, 9.245, 5.77], [6.644, 5.122, 7.378], [0.252, 3.848, 5.878], [9.777, 5.136, 6.117], [1.798, 2.792, 12.065], [1.839, 6.191, 11.362], [8.309, 4.967, 5.395], [-0.45, 1.636, 17.986], [4.586, 8.244, 20.49], [4.588, 5.525, 20.305], [1.09, 6.78, 21.887], [1.089, 5.526, 20.305], [5.598, 3.559, 12.09], [8.085, 5.83, 18.153], [4.584, 1.524, 21.879], [4.714, 1.884, 16.694], [2.835, 0.231, 22.243], [2.872, 9.622, 18.651], [6.336, 9.362, 20.776], [9.837, 4.117, 20.793], [1.084, 2.999, 20.497], [2.999, 8.341, 16.995], [6.333, 2.672, 22.313], [8.083, 1.524, 21.881], [8.086, 3.003, 20.5], [4.672, 7.164, 16.666], [2.979, 3.08, 16.733], [6.356, 9.65, 18.647], [6.335, 7.926, 22.309], [1.08, 0.276, 20.292], [8.09, 5.531, 20.311], [8.083, 0.277, 20.292], [1.088, 8.246, 20.489], [7.984, 4.536, 16.609], [9.834, 2.671, 22.314], [4.585, 0.274, 20.291], [6.079, 3.178, 14.829], [2.836, 4.114, 20.786], [1.049, 0.319, 18.246], [-0.522, 6.877, 18.044], [4.579, 5.756, 18.199], [2.838, 7.928, 22.308], [1.187, 5.6, 18.131], [6.309, 3.113, 16.958], [9.64, 3.275, 16.787], [7.943, 7.215, 16.576], [0.1, 1.241, 14.813], [4.587, 6.778, 21.888], [2.835, 6.906, 18.483], [2.852, 4.356, 18.637], [6.377, 1.645, 18.478], [6.333, 0.23, 22.248], [2.84, 5.483, 22.26], [6.352, 6.939, 18.535], [0.707, 9.934, 12.369], [8.023, 1.996, 16.626], [2.837, 9.363, 20.772], [6.337, 4.407, 18.62], [9.764, 4.393, 18.568], [6.337, 5.483, 22.266], [1.644, 6.707, 16.389], [8.087, 8.249, 20.498], [9.758, 9.616, 18.616], [8.113, 0.574, 18.121], [4.587, 2.998, 20.494], [9.844, 5.484, 22.269], [1.083, 1.524, 21.88], [2.626, 1.577, 18.034], [4.607, 0.536, 18.172], [6.314, 8.355, 17.096], [8.034, 9.699, 16.631], [9.838, 9.365, 20.774], [9.832, 0.23, 22.249], [8.089, 6.781, 21.894], [9.66, 8.416, 16.748], [6.336, 4.117, 20.791], [4.53, 4.419, 16.681], [2.834, 2.672, 22.309], [9.841, 7.927, 22.307], [9.331, 9.375, 10.202], [7.451, 4.088, 13.674], [4.501, 2.156, 13.61], [1.952, 0.119, 14.118], [0.241, 2.747, 12.533], [1.062, 9.516, 16.739], [4.626, 9.653, 16.719], [2.496, 8.531, 14.882], [7.543, 7.568, 11.283], [-0.126, 7.811, 14.886]]}, "notes_on_the_results": {"known_limit": "Where our DFT code holds a lanthanide's 4f shell in the core, it uses pslibrary's PAW files with an added f projector. That projector was set by agreement with VASP, so a repeat in VASP isn't wholly independent. "}, "run_times": ["melt and quench of 2 cells with the learned potential PET-MAD, 64 runs (154 atoms): 2,453 to 8,651 s each on 4 vCPUs (AMD EPYC, Intel Xeon).", "r²SCAN relaxation in our DFT code, 128 runs (154 atoms): 119 to 1,497 s each on 16 vCPUs (AMD EPYC, Intel Xeon).", "HSE06 single point in our DFT code, 4 runs (154 atoms): 420 to 805 s each on 16 vCPUs (AMD EPYC, Intel Xeon)."]}